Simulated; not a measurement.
{"formula": "Mg3(BO3)(OH)2F", "space_group": "Pm", "property": "relaxed structure and formation energy", "method": {"name": "r²SCAN", "program": "dft", "known_error": "On oxides and halides in our tests, it missed measured formation enthalpies by 0.07 eV per atom and volumes by 1% on average. Its competing phases and elements may have used any of our builds. Put on one zero, their energies agreed within 0.13 meV per atom in nine of ten, but about one magnetic run in fifty ended in another state."}, "notes": ["A learned potential took the relaxation's first steps, and DFT finished it. No distortion of lower symmetry was looked for, except any that an order of spins or orbitals brings, so the crystal may be unstable against one.", "The hull is built from a list of measured and predicted phases of these elements, in the same method. Most of those were relaxed by a learned potential and then loosely by DFT, which in a few left the potential's cell as it was.", "A label such as Mg1 counts that element's sites, in the structure's order.", "Our list of phases has no other structure of this formula, so none was compared.", "The relaxed crystal is itself among the listed phases, one from the Materials Project.", "The gap in r²SCAN is typically 20 to 30% too narrow, by our tests."], "values": {"formation_energy_eV_per_atom": -2.593, "energy_above_hull_meV_per_atom": 0, "cohesive_energy_eV_per_atom": 5.18, "band_gap_eV": 4.58, "gap_is_direct": false, "least_direct_gap_eV": 4.63, "density_g_per_cm3": 2.84, "volume_Å3_per_atom": 9.01, "magnetic_order": "none", "dimensions_of_bonding": 3, "is_polar": true, "nearest_neighbours_Å": {"H–O": 0.96, "B–O": 1.39, "Mg–O": 1.98, "Mg–F": 1.99}, "neighbours": {"Mg1 and Mg5": "6 O at 2.03 to 2.13 Å [MgO₆ octahedron, angles 84 to 99°]", "Mg2 and Mg3": "4 O at 1.98 to 2.12 Å and 2 F at 2.04 Å [MgO₄F₂ octahedron, angles 82 to 100°]", "Mg4 and Mg6": "1 F at 1.99 to 2.00 Å and 5 O at 2.06 to 2.13 Å [MgFO₅ octahedron, angles 83 to 98°]", "H1": "1 O at 0.96 Å, facing 1 O at 3.06 Å (O–H···O 156°, beyond van der Waals contact)", "H2": "1 O at 0.96 Å", "H3": "1 O at 0.96 Å, facing 1 O at 2.96 Å (O–H···O 167°, beyond van der Waals contact)", "H4": "1 O at 0.96 Å, facing 2 O at 2.34 Å (O–H···O 110°)", "B1 and B2": "3 O at 1.39 Å", "O1, O2, O5, O7, O8 and O9": "1 B at 1.39 Å and 3 Mg at 2.07 to 2.13 Å", "O3, O4, O6 and O10": "1 H at 0.96 Å and 3 Mg at 1.98 to 2.06 Å", "F1 and F2": "3 Mg at 1.99 to 2.04 Å"}, "shortest_distances_of_other_pairs_Å": {"Mg–Mg": 3.02}, "lowest_mixture_of_other_formulas": [{"formula": "Mg(OH)2", "space_group": "P-3m1", "share_of_atoms": 0.417, "formation_energy_eV_per_atom": -1.871, "structure_is_from": "the Materials Project"}, {"formula": "Mg5(BO3)3F", "space_group": "Pnma", "share_of_atoms": 0.375, "formation_energy_eV_per_atom": -2.975, "structure_is_from": "the Materials Project"}, {"formula": "Mg3(BO3)F3", "space_group": "P6_3/m", "share_of_atoms": 0.208, "formation_energy_eV_per_atom": -3.343, "structure_is_from": "the Materials Project"}], "energy_above_that_mixture_meV_per_atom": -2}, "structure": {"cell": {"a": 8.925, "b": 3.117, "c": 8.943, "beta": 119.62}, "sites": [["Mg", "1a", 0, 0, 0], ["Mg", "1a", 0.2864, 0, 0.5927], ["Mg", "1a", 0.5921, 0, 0.3061], ["Mg", "1b", 0.255, 0.5, 0.9351], ["Mg", "1b", 0.659, 0.5, 0.6262], ["Mg", "1b", 0.9706, 0.5, 0.345], ["H", "1a", 0.4889, 0, 0.9882], ["H", "1a", 0.5988, 0, 0.7953], ["H", "1a", 0.788, 0, 0.1234], ["H", "1b", 0.7785, 0.5, 0.9519], ["B", "1a", 0.9607, 0, 0.6346], ["B", "1b", 0.2943, 0.5, 0.3001], ["O", "1a", 0.0275, 0, 0.5232], ["O", "1a", 0.0723, 0, 0.811], ["O", "1a", 0.4259, 0, 0.0495], ["O", "1a", 0.5364, 0, 0.6721], ["O", "1a", 0.7835, 0, 0.5673], ["O", "1a", 0.9113, 0, 0.174], ["O", "1b", 0.183, 0.5, 0.124], ["O", "1b", 0.2286, 0.5, 0.4122], ["O", "1b", 0.4713, 0.5, 0.3639], ["O", "1b", 0.8322, 0.5, 0.8816], ["F", "1b", 0.3224, 0.5, 0.7535], ["F", "1b", 0.7188, 0.5, 0.2708]], "relaxed_in": "r²SCAN", "before_relaxation": {"source": "a calculated one from the Materials Project", "space_group": "Pm", "cell": {"a": 9.025, "b": 3.162, "c": 9.048, "beta": 119.64}, "sites": [["Mg", "1a", 0, 0, 0], ["Mg", "1a", 0.2836, 0, 0.5909], ["Mg", "1a", 0.5906, 0, 0.3087], ["Mg", "1b", 0.2557, 0.5, 0.9358], ["Mg", "1b", 0.658, 0.5, 0.6286], ["Mg", "1b", 0.968, 0.5, 0.3444], ["H", "1a", 0.4948, 0, 0.998], ["H", "1a", 0.5873, 0, 0.7955], ["H", "1a", 0.7873, 0, 0.1184], ["H", "1b", 0.7767, 0.5, 0.9499], ["B", "1a", 0.9598, 0, 0.6353], ["B", "1b", 0.2931, 0.5, 0.3007], ["O", "1a", 0.0255, 0, 0.5234], ["O", "1a", 0.0721, 0, 0.8109], ["O", "1a", 0.4252, 0, 0.0519], ["O", "1a", 0.5343, 0, 0.6726], ["O", "1a", 0.7832, 0, 0.569], ["O", "1a", 0.9107, 0, 0.1739], ["O", "1b", 0.1838, 0.5, 0.125], ["O", "1b", 0.2259, 0.5, 0.411], ["O", "1b", 0.47, 0.5, 0.3665], ["O", "1b", 0.8328, 0.5, 0.8821], ["F", "1b", 0.3229, 0.5, 0.7539], ["F", "1b", 0.7162, 0.5, 0.2706]]}}, "notes_on_the_results": {"notes": ["Through their 6 O, Mg1 and Mg5 each share edges with 4 Mg, and corners with 4 Mg (Mg–O–Mg 120 to 123°) and 3 B. Through their 4 O and 2 F, Mg2 and Mg3 each share edges with 4 Mg, and corners with 4 Mg (Mg–O/F–Mg 121 to 125°) and 3 B. Through their 5 O and 1 F, Mg4 and Mg6 each share edges with 4 Mg, and corners with 4 Mg (Mg–O/F–Mg 120 to 125°) and 3 B. Through its 3 O, each B shares corners with 9 Mg.", "The formation energy is relative to hcp Mg, H₂ molecules, α-rhombohedral B, O₂ molecules and F₂ molecules.", "No moments survive from a start with parallel spins.", "The band gap is indirect, from the zone-boundary point k = (0, 0.5, 0.5) to Γ. The least direct gap lies at Γ. Here k is in the reciprocal axes of the conventional cell."]}, "run_times": {"relaxation_and_ground_state": ["The learned potential PET-MAD, first guess at the structure, which DFT may not use (24 atoms): 18 s on 4 vCPUs (AMD EPYC).", "r²SCAN single point, 2 runs (24 atoms): 16 s (48 k-points, spin-polarised) and 36 s (180 k-points) on 4 vCPUs (Intel Xeon 6975P-C).", "r²SCAN relaxation (24 atoms, 48 k-points, 5 steps): 26 s on 4 vCPUs (Intel Xeon Platinum 8259CL).", "r²SCAN single point with band energies, 2 runs (24 atoms, 48 k-points): 26 s (bands at 109 k-points) and 28 s (bands at 29 k-points) on 4 vCPUs.", "Together these used 10 vCPU-minutes."]}}